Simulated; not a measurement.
{"formula": "Y2MgCu2", "space_group": "P4/mbm", "property": "barrier to an atom's migration", "of": {"atom": "Cu", "mechanism": "interstitial", "path": "the easiest"}, "method": {"name": "r²SCAN in a supercell, on paths from nudged elastic bands in the learned potential PET-MAD", "program": "The DFT code, with UPET 0.3.1 and ASE 3.30 for the paths", "known_error": ""}, "notes": ["The barrier is the least energy, above the lowest form of one isolated interstitial, at which the hops that were found join into an endless path. The energy to make the interstitial, its binding to other defects, and zero-point motion are left out.", "The supercell has 60 atoms and repeats every 10.8 Å, with the crystal's lattice held. The interstitial is neutral, since the crystal is a metal.", "The potential's own figures and the hops' lengths come from structures that the learned potential PET-MAD relaxed and DFT didn't. The potential was trained on r²SCAN.", "The search follows a limited number of forms and hops, and can miss a lower path.", "Fixed settings of the search for hops, unless a run says otherwise: BFGS relaxes the defect's forms to 0.015 eV/Å or for 150 steps, whichever comes first. Each hop is first relaxed halfway along, in up to 5 of the roomiest ways past the atoms in between. Only hops that may bear on a barrier, and a few more, get a band, by one of those ways. Another way gets one only if its middle lies below that band's top, so a lower way can be missed. A band starts with 5 to 9 images between its ends, and has springs of 1 eV/Å² and the improved tangent. FIRE moves it to 0.3 eV/Å or for 25 steps, and then, with its top image climbing and looser limits for the others, to 0.04 eV/Å or for 80 steps. A band that passes a resting place is split there. A top image that hasn't settled is then moved on its own, by BFGS. A hop is given up if its ends relax to other places, if over 0.12 eV/Å is left on its top image, or if an atom jumps over 2.2 Å between images. In a larger cell BFGS relaxes each form and saddle to 0.01 eV/Å or for 110 steps, with a saddle kept from moving along its unstable mode, or along its band if none is found. It counts as lost there if its fastest atom's distance to one of its 4 nearest neighbours changes by over 0.3 Å. Any band still running 120 minutes into the search is stopped, and so is any relaxation at 180 minutes.", "Fixed settings of the denser bands in PET-MAD: up to 12 hops that still have no saddle, and may decide the easiest path or the barrier that was asked for, get such bands from two starts, and keep the lower. Those have 7 to 35 images between their ends, whatever number the run has set, and springs of 5 eV/Å². FIRE moves them whole for up to 250 steps, and only then do their top images climb, by BFGS. They are given up 220 minutes into the search, and in this potential the search's other two limits on time are 180 minutes longer than usual.", "Fixed settings of DFT's correction of a hop: it takes up to 10 quasi-Newton steps, which start from the potential's force constants and move no atom over 0.2 Å. They end once the next is predicted to change the energy by under 0.02 eV, or 0.06 after the last that is allowed, and that change is added. A saddle whose first forces reach 0.15 eV/Å (rms) is also tested by a step off it, if any step is left."], "caution": "Some of these results are doubtful; see the notes after them.", "structure": {"cell": {"a": 7.625, "c": 3.71}, "sites": [["Y", "4g", 0.1712, 0.6712, 0], ["Mg", "2b", 0, 0, 0.5], ["Cu", "4h", 0.379, 0.879, 0.5]], "relaxed_in": "r²SCAN", "starting_structure": "a measured one from the Crystallography Open Database"}, "values": {"barrier_eV": 0.42, "path_crosses_the_crystal": "in all three directions", "hops_calculated_in_DFT": [{"between": "form A and form B", "atoms_move_by_Å": [2.37, 1.11], "saddle_above_the_lowest_form_eV": 0.42}, {"between": "form A and form B", "atoms_move_by_Å": [2.51, 1.11], "saddle_above_the_lowest_form_eV": 0.42}, {"between": "form B and form B", "atoms_move_by_Å": [1.5, 1.12, 1.11], "saddle_above_the_lowest_form_eV": 0.49}, {"between": "form A and form A", "length_Å": 3.71, "direction": "along c", "saddle_above_the_lowest_form_eV": 0.51}], "energy_above_the_lowest_form_eV": {"form A": 0.0, "form B": 0.42}, "by_the_learned_potential_alone": {"barrier_without_size_correction_eV": 0.42, "energies_along_the_limiting_hop_without_size_correction_eV": [0.01, 0.05, 0.24, 0.42, 0.36, 0.31, 0.28], "limiting_hop_bows_by_Å": 0.5}}, "ground_state": {"method": "r²SCAN", "program": "dft", "energy_above_hull_meV_per_atom": 0, "magnetic_order": "none"}, "notes_on_the_results": {"notes": ["As the potential relaxes it in this supercell, without DFT, the interstitial can rest in several forms. Form A is at (0.11, 0.07, 0.00), with 2 Mg at 2.45 Å, 3 Y at 2.53 to 2.96 Å and 4 Cu at 2.78 to 2.84 Å. Form B, which is 0.28 eV higher, is a pair of Cu atoms 2.22 Å apart, in place of one on a site of Cu.", "The limiting hop runs uphill nearly all the way, so the barrier is the interstitial's own energy at its upper end, from which it has next to no barrier against falling back.", "The barrier isn't corrected for the strain between the defect and its periodic copies, which is often worth 0.1 eV. The potential's correction, from a cell of 240 atoms (18.9 Å), wasn't applied, since not every form and saddle could be followed into that cell.", "Where the potential has the limiting hop's saddle, the Cu that moves farthest has 2 Cu at 2.28 to 2.44 Å, 2 Mg at 2.52 to 2.82 Å and 2 Y at 2.52 to 2.55 Å (of the other atoms the nearest is Y, at 3.19 Å).", "On the potential's interstitial and saddle, r²SCAN found forces of 0.05 eV/Å (rms). Relaxing them in r²SCAN moved atoms by up to 0.13 Å. That took 1 step for the interstitial and 1 step for the saddle.", "Of 9 candidate hops, the potential has a finished band for 7. With no correction for the cell's size, it has the limiting hop's top at 0.42 eV. The lowest hops that this calculation left to the potential are one from form A to form A, of 1.40 Å in the ab plane, with its top at 0.02 eV; one from form A to form A, of 1.98 Å in the ab plane, at 0.03 eV. Those with no finished band include one from form B to form B, in which 3 atoms move, by 2.77, 1.12 and 1.11 Å, whose roughly relaxed middle lies at 1.03 eV.", "In the supercell the potential has 0.42 eV for the saddle that limits its own easiest path, and on the same structures, with no atom moved, a second potential, PET-OMat, has 0.45 eV."]}, "run_times": {"this_property": ["The learned potential PET-MAD, relaxations and nudged elastic bands for an interstitial's hops, then single points of the smaller cell in PET-OMat (61 atoms, at least 7 paths, minima and saddles relaxed again with 241 atoms): 5.1 min on 16 vCPUs (AMD EPYC).", "The learned potential PET-MAD, finite-difference Hessian to precondition DFT's steps, 6 runs (61 atoms): 44 to 52 s each on 4 vCPUs (AMD EPYC), summing to 4.6 min.", "r²SCAN single point, 12 runs (61 atoms, 54 k-points): 59 s to 2.2 min each on 16 vCPUs (AMD EPYC), summing to 20 min.", "Together these used 7.1 vCPU-hours."]}}